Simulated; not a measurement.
{"formula": "YSn2", "space_group": "Cmcm", "property": "phonon-limited electrical resistivity", "method": {"name": "Harmonic phonons and their coupling to the electrons by linear response in PBEsol, with spin–orbit coupling, and then the Boltzmann equation, whose result our own script scales to the converged plasma energy", "program": "dft", "known_error": "In our tests on 16 heavy metals it gave 0.6 to 1.3 times the measured resistivities, and typically 0.85 times."}, "notes": ["The mesh of phonons stands for a supercell 13 Å wide. The electrons' smearing of 0.4 eV, with which the phonons were calculated, can hide a weak charge-density wave. For the sums over the Fermi surface, the phonons and their coupling were interpolated onto a much denser mesh.", "The resistivity that is given without an axis is the inverse of the conductivity's mean over directions, the mean free path is a mean too, and the plasma energy a root mean square.", "In our tests on 19 superconductors, which were without spin–orbit coupling, λ in PBEsol missed the value inferred from experiment by a factor of 1.4 on average.", "It's in PBEsol since the DFT code's linear response in r²SCAN doesn't take spin–orbit coupling."], "caution": "Some of these results are doubtful; see the notes after them.", "values": {"resistivity_300K_microohm_cm": 21, "resistivity_by_axis_300K_microohm_cm": {"a": 23, "b": 26, "c": 16}, "resistivity_rise_300K_percent_per_K": 0.35, "resistivity_77K_microohm_cm": 4.0, "resistivity_of_8nm_wire_along_best_of_three_axes_300K_microohm_cm": 30, "current_weighted_mean_free_path_300K_nm": 8.0, "drude_lifetime_300K_fs": 9.8, "electronic_thermal_conductivity_by_wiedemann_franz_300K_W_per_m_K": 36, "plasma_energy_eV": 4.9, "plasma_energy_by_axis_eV": {"a": 4.7, "b": 4.4, "c": 5.6}, "root_mean_square_fermi_speed_1e6_m_per_s": 0.72, "states_of_both_spins_at_fermi_level_per_eV_per_atom": 0.45, "electron_phonon_coupling_lambda": 0.41, "transport_electron_phonon_coupling": 0.43, "phonon_energy_below_which_half_of_the_transport_coupling_lies_meV": 13, "phonon_energy_below_which_half_of_the_resistivity_at_77K_lies_meV": 11}, "structure": {"cell": {"a": 4.394, "b": 16.661, "c": 4.323}, "sites": [["Y", "4c", 0, 0.1009, 0.25], ["Sn", "4c", 0, 0.4396, 0.25], ["Sn", "4c", 0, 0.7486, 0.25]], "relaxed_in": "r²SCAN", "starting_structure": "a calculated one from the Materials Project"}, "ground_state": {"method": "r²SCAN", "program": "dft", "energy_above_hull_meV_per_atom": 0, "magnetic_order": "none"}, "notes_on_the_results": {"notes": ["The values aren't for the structure given, but for the one to which it relaxes again in PBEsol without spin–orbit coupling, where its volume is 4.2% smaller and its cell's proportions change by 3%.", "In μΩ cm, the resistivity is 1207 times the transport coupling, λ_tr, over the square of the plasma energy in eV, times 0.98 for how fully 300 K excites the phonons, and times 1.00 for the rest: the current favours the states that scatter least, and the bands change within kT of the Fermi level. The rise with temperature and the value at 77 K are by Ziman's formula, which at 77 K lay 10 to 80% above the full Boltzmann equation in our tests.", "The wire is a square one along c, the best of three directions at right angles, whose walls scatter every electron diffusely. Wires in other directions may differ: in our two tests on cubic metals, they gave up to 7% more in NiAl, and about twice as much in ReO₃.", "The mean free path isn't scaled to the converged plasma energy, and its convergence with the mesh for the Fermi surface wasn't checked. With an eighth of the points on the mesh for the Fermi surface, the resistivity comes out within 1%, and the wire's differs by 2%. The full mesh's density of states is within 3% of the converged one. The phonons' own mesh wasn't refined. The phonons were calculated directly at none of the wavevectors that would double the primitive cell, so an instability there could be missed."]}, "run_times": {"this_property": ["PBEsol single point, 2 runs (6 atoms): 8 s (64 k-points) and 12 s (540 k-points) on 4 vCPUs (AMD EPYC).", "PBEsol relaxation (6 atoms, 280 k-points, 6 steps): 19 s on 4 vCPUs (AMD EPYC).", "PBEsol relaxation (6 atoms, 540 k-points, 5 steps): 11 s on 16 vCPUs (AMD EPYC).", "PBEsol+SOC DFPT electron–phonon coupling with its ground state, Boltzmann resistivity and Eliashberg equations (6 atoms, 405 k-points, 15-point q-mesh, 7,680-point fine k- and q-mesh): 97 min on 60 vCPUs (AMD EPYC).", "Together these used 98 vCPU-hours."]}}